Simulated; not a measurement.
{"material": "amorphous Sn₇₃Zr₂₇ oxide", "nominal_atomic_percent": {"O": 66.67, "Sn": 24.33, "Zr": 9.0}, "how_its_cells_were_made": "The learned potential PET-MAD-S 1.6 cooled 6 melts of about 100 atoms (starting temperature 3600 to 4200 K) at 82 to 240 K/ps, with its pressure corrected to DFT's, to 45% of their starting temperature, and then to 300 K in a few ps. VASP, in r²SCAN+rVV10 without spin, then relaxed each glass's atoms and volume at 0 K. Springs kept the hot anions from pairing. So fast a quench leaves more disorder than a real glass has, and the composition may really crystallise or unmix.", "cell": "Number 1 of 6. One cell's values scatter about the glass's.", "atoms_in_the_cell": {"O": 66, "Sn": 24, "Zr": 9}, "structure": {"method": "A learned potential's quench, last relaxed in r²SCAN+rVV10 by our DFT code.", "cubic_cell_side_angstrom": 10.949, "positions_angstrom": {"O": [[3.98, 5.21, 0.65], [4.93, 0.41, 5.96], [0.49, 7.41, 1.49], [0.32, 9.13, 6.11], [7.92, 6.56, 8.05], [3.21, 9.12, 7.51], [2.96, 7.69, 1.79], [1.89, 2.34, 9.99], [6.57, 6.52, 0.4], [9.1, 0.36, 10.53], [0.97, 7.17, 4.47], [1.12, 0.35, 0.79], [10.74, 6.76, 8.32], [2.39, 6.38, 9.64], [7.18, 1.59, 9.15], [5.83, 4.92, 2.9], [6.75, 6.63, 4.67], [1.6, 2.4, 4.38], [10.21, 1.75, 8.21], [10.18, 9.6, 1.16], [10.11, 5.09, 5.9], [4.48, 4.78, 5.71], [10.68, 1.35, 3.08], [4.34, 2.45, 3.85], [3.83, 7.91, 4.75], [5.2, 6.54, 7.74], [8.4, 10.48, 7.21], [2.65, 10.54, 5.32], [2.84, 2.14, 6.85], [2.68, 3.14, 1.25], [0.69, 9.56, 3.38], [10.11, 2.52, 0.53], [8.93, 7.88, 6.08], [0.3, 4.74, 2.68], [2.3, 6.81, 6.91], [8.39, 5.01, 1.51], [1.45, 0.25, 7.95], [7.28, 1.27, 5.29], [0.7, 5.22, 0.03], [6.74, 10.22, 0.66], [9.23, 7.17, 10.56], [3.17, 5.17, 3.39], [5.5, 2.49, 7.48], [3.69, 10.25, 0.53], [3.98, 4.0, 8.97], [2.78, 0.37, 2.76], [1.52, 4.45, 5.68], [9.15, 6.71, 3.81], [10.62, 0.76, 5.62], [5.52, 7.42, 2.58], [4.11, 0.94, 9.56], [10.03, 9.25, 8.86], [4.56, 8.16, 10.07], [5.16, 2.42, 0.62], [5.56, 10.11, 3.39], [8.0, 8.34, 1.87], [9.14, 3.11, 4.33], [6.5, 4.35, 9.31], [1.15, 4.2, 8.43], [5.55, 10.49, 8.16], [7.26, 8.94, 9.49], [9.14, 4.26, 9.94], [7.31, 4.4, 6.45], [1.45, 8.82, 10.35], [8.8, 9.93, 4.11], [8.25, 0.85, 2.4]], "Sn": [[6.73, 0.84, 7.1], [8.42, 8.5, 7.91], [8.62, 9.17, 10.93], [1.64, 6.37, 2.73], [8.97, 1.11, 4.35], [10.1, 0.65, 1.3], [4.29, 0.39, 4.09], [1.25, 2.26, 8.13], [5.4, 2.62, 9.56], [10.15, 8.4, 4.4], [7.3, 10.03, 2.64], [0.72, 5.61, 7.09], [8.28, 5.98, 5.84], [10.12, 4.45, 0.95], [3.15, 3.38, 5.25], [7.78, 5.8, 9.92], [4.66, 7.07, 0.83], [8.99, 2.22, 9.73], [4.81, 6.29, 4.23], [3.59, 7.36, 8.42], [5.61, 4.62, 7.42], [10.52, 10.63, 7.41], [2.21, 8.45, 5.7], [1.19, 0.43, 4.13]], "Zr": [[3.61, 0.17, 7.44], [1.59, 9.28, 1.28], [4.51, 3.71, 2.06], [2.87, 1.21, 0.49], [5.33, 10.09, 10.21], [10.92, 3.75, 4.4], [2.49, 4.36, 10.32], [7.45, 6.46, 2.56], [0.39, 7.19, 10.15]]}}, "density": {"method": "The volume that VASP's r²SCAN+rVV10 gave after the learned potential's quench.", "known_error": "It was 4% from the measured density (root mean square) in 45 oxide glasses and dense films.", "g_per_cm3": 5.98}, "thermal_conductivity": {"method": "Calculated by the harmonic theory of Allen and Feldman, in r²SCAN+rVV10 without spin, by our plane-wave PAW DFT code. That relaxed the cell's atoms again at its volume, to 0.003 eV/Å, and found its force constants by perturbation theory, at 500 eV and Γ. They were interpolated to 4×4×4 wavevectors, with the long-ranged forces of the Born charges. A mode's diffusivity sums its couplings to the others by the heat flux, and we gave that sum's delta function a Gaussian's standard deviation of 1.1 meV, which is four spacings of the lower half of the modes. The modes have Bose–Einstein statistics, and the structure is frozen at every temperature. Anharmonicity, the long free paths of sound waves, any electrons' heat and a film's interfaces are left out.", "known_error": "It usually reads low, and it failed its check on films. For about 55 bulk oxide glasses at room temperature, it gave a median 0.8 of the measured value, and 0.65 to 1.1 for eight in ten. About a quarter of those were measured as diffusivities, which we multiplied by our own heat capacities. For 19 oxide and nitride films the median was 0.8 too, but that range was 0.5 to 1.6, and it predicted the changes between one laboratory's films no better than assuming none. In–Zn and In–Ga–Zn oxides read 0.45 to 0.75, and no oxide of Hf or Zr could be checked. Other temperatures are nearly unchecked, and the cold values can be much lower still, as Si₃N₄'s was at 100 K.", "cautions": ["Some of these results are doubtful; see the notes after them."], "at_300_k_w_per_m_k": 0.784, "along_x_y_and_z_at_300_k_w_per_m_k": [0.813, 0.771, 0.768], "by_temperature_w_per_m_k": {"100 K": 0.408, "150 K": 0.553, "200 K": 0.657, "250 K": 0.731, "300 K": 0.784, "400 K": 0.85, "500 K": 0.886, "600 K": 0.908}, "notes_on_the_results": {"cautions": ["In this cell, some interpolated modes away from Γ are imaginary, and are left out."]}}, "dielectric_response": {"method": "Perturbation theory in r²SCAN+rVV10 by our DFT code, on a shifted 2×2×2 mesh, with the ions' part from the harmonic modes at Γ. One soft mode can dominate that part in a cell.", "known_error": "These weren't themselves checked against measurements. In 356 oxide cells both constants were a median 2% above those of a method in VASP, whose static constant erred by about 25% against measured oxides. That one was 1.6 to 1.8 times too high for five of nine films with much La or Zr, and only 0.4 to 0.6 of the four highest measured constants, those of Nb₂O₅, SrTa₂O₆, LaLuO₃ and a bismuth borate.", "electronic_dielectric_constant": 4.22, "static_dielectric_constant": 18.7, "mean_born_charges_e": {"O": -2.17, "Sn": 4.11, "Zr": 4.93}}, "notes_on_the_results": {"remarks": ["2 of the 6 melts showed Bragg peaks at first, and ended amorphous only when cooled again, faster."]}, "run_times": ["r²SCAN+rVV10 relaxation, perturbation theory with a field and Allen–Feldman sums in our DFT code (99 atoms): 586 s on 16 vCPUs (AMD EPYC)."]}